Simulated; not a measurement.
{"formula": "Sc2Rh5SiB2", "space_group": "P4/mbm", "property": "orbital make-up of the electronic states", "method": {"name": "r²SCAN, with Löwdin's projections of the states", "program": "our DFT code", "known_error": "In our tests on 61 crystals, our DFT code and VASP agreed within 0.05 eV on a centre and 1 point on a share nine times in ten, but another choice of orbitals often changes a share by 10 to 60% of itself, and typically moves a centre by 0.1 eV, or by 0.3 for an early metal's d and 0.7 for a metal's p."}, "notes": ["Our DFT code projects the states on free atoms' orbitals, made orthogonal by Löwdin's method, and our own script averages over energy, so counts and shares are approximate.", "A shell's centre is the mean energy of the middle 80% of its filled states, over all its element's atoms, and its marks are the means around their 10% and 90% points. Its count includes its share of the bonds, so a formally empty shell has one too.", "Energies are from the Fermi level, and states are counted down to −12 eV, or −17 for Sc 3d, Si 3p and B 2p. A shell may have gaps between its marks, so its centre is a mean and needn't be a level. Weight in a distant band can pull a mark far out, and the centre too.", "Densities of states are of both spins, and are converged to about 5%, except beside narrow peaks and in dips. Those at the Fermi level are averaged over about 0.1 eV, so beside a steep edge they take in its tail.", "The rest of the states lies in shells that aren't named, such as most elements' outer s, or in no orbital, as between the atoms. Most metals' empty p shells aren't projected on, so their neighbours' counts and shares take in part of that weight.", "The d shell of Sc is wide enough to take in part of the neighbours' states, so its weight in the filled states and at the Fermi level can be too high."], "structure": {"cell": {"a": 9.106, "c": 3.105}, "sites": [["Sc", "4g", 0.1745, 0.6745, 0], ["Rh", "2c", 0, 0.5, 0.5], ["Rh", "8j", 0.071, 0.2123, 0.5], ["Si", "2a", 0, 0, 0], ["B", "4g", 0.3759, 0.8759, 0]], "relaxed_in": "r²SCAN", "starting_structure": "a calculated one from the Materials Cloud three-dimensional crystals database, as copied in the data set Massive Atomic Diversity"}, "values": {"filled_shells": {"Sc 3d": {"electrons_per_atom": 1.8, "centre_eV": -3.17, "lower_mark_eV": -6.5, "upper_mark_eV": -0.8}, "Rh 4d": {"electrons_per_atom": 8.3, "centre_eV": -3.54, "lower_mark_eV": -6.0, "upper_mark_eV": -1.6}, "Si 3p": {"electrons_per_atom": 2.8, "centre_eV": -4.49, "lower_mark_eV": -7.0, "upper_mark_eV": -1.4}, "B 2p": {"electrons_per_atom": 2.5, "centre_eV": -4.69, "lower_mark_eV": -6.6, "upper_mark_eV": -1.5}}, "states_at_the_fermi_level_per_eV_per_atom": 0.2, "mean_states_per_eV_per_atom_in_ranges_from_the_fermi_level": {"−1.5 to 0 eV": 0.33, "−0.3 to 0 eV": 0.19, "0 to 0.3 eV": 0.24, "0 to 1.5 eV": 0.55}, "shares_at_the_fermi_level_percent": {"Rh 4d": 53, "Sc 3d": 16, "B 2p": 11, "Si 3p": 6, "the rest": 14}, "states_at_the_fermi_level_per_eV_per_atom_of_its_element": {"Sc 3d": 0.16, "Rh 4d": 0.21, "Si 3p": 0.11, "B 2p": 0.11}}, "ground_state": {"method": "r²SCAN", "program": "our DFT code", "energy_above_hull_meV_per_atom": 0, "magnetic_order": "none"}, "notes_on_the_results": {"notes": ["Within 1.5 eV of the Fermi level the density of states, per eV and atom and averaged over about 0.1 eV, is highest (0.92) at the upper end of that range. Within 1.5 eV of the Fermi level it is lowest (0.19) at −0.15 eV."]}, "run_times": {"this_property": ["Our DFT code, r²SCAN single point with density of states (20 atoms, 176 k-points, 1,344-point k-mesh for the density of states): 32 s on 16 vCPUs (AMD EPYC)."]}}